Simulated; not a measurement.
{"formula": "Cs3YSc2Te6", "space_group": "C2/m", "property": "orbital make-up of the electronic states", "method": {"name": "r²SCAN+rVV10, with Löwdin's projections of the states", "program": "our DFT code", "known_error": "In our tests on 61 crystals, our DFT code and VASP agreed within 0.05 eV on a centre and 1 point on a share nine times in ten, but another choice of orbitals often changes a share by 10 to 60% of itself, and typically moves a centre by 0.1 eV, or by 0.3 for an early metal's d and 0.7 for a metal's p."}, "notes": ["Our DFT code projects the states on free atoms' orbitals, made orthogonal by Löwdin's method, and our own script averages over energy, so counts and shares are approximate.", "A shell's centre is the mean energy of the middle 80% of its filled states, over all its element's atoms, and its marks are the means around their 10% and 90% points. Its count includes its share of the bonds, so a formally empty shell has one too.", "Energies are from the valence-band top, and states are counted down to −17 eV. A shell may have gaps between its marks, so its centre is a mean and needn't be a level. Weight in a distant band can pull a mark far out, and the centre too.", "The shares of the highest filled and the lowest empty state are means over any states that are degenerate with them. Those within 0.3 eV can differ, since a flatter band nearby can outweigh that state.", "The rest of the states lies in shells that aren't named, such as most elements' outer s, or in no orbital, as between the atoms. Most metals' empty p shells aren't projected on, so their neighbours' counts and shares take in part of that weight.", "The empty d shell of Cs isn't projected on, so the other atoms' shares take in part of that weight.", "The d shells of Y and Sc are wide enough to take in part of the neighbours' states, so their weight in the filled states can be too high.", "These states are calculated without spin–orbit coupling, which would split Cs 5p and Te 5p.", "The remaining notes are on the crystal's structure and ground state.", "The gap in r²SCAN+rVV10 is typically 20 to 30% too narrow, by our tests.", "With spin–orbit coupling a gap in r²SCAN+rVV10 is usually too narrow, so it needn't be nearer the real one than the gap without."], "values": {"filled_shells": {"Cs 5p": {"electrons_per_atom": 6.0, "centre_eV": -9.04, "lower_mark_eV": -9.6, "upper_mark_eV": -8.8}, "Y 4d": {"electrons_per_atom": 1.8, "centre_eV": null, "lower_mark_eV": null, "upper_mark_eV": -1.2}, "Sc 3d": {"electrons_per_atom": 1.6, "centre_eV": null, "lower_mark_eV": null, "upper_mark_eV": -1.1}, "Te 5s": {"electrons_per_atom": 1.8, "centre_eV": -10.4, "lower_mark_eV": -10.9, "upper_mark_eV": -9.1}, "Te 5p": {"electrons_per_atom": 4.9, "centre_eV": -1.86, "lower_mark_eV": -3.1, "upper_mark_eV": -0.8}}, "shares_within_0.3_eV_of_the_valence_band_top_percent": {"Te 5p": 93, "Sc 3d": 3, "Y 4d": 1, "the rest": 2}, "shares_within_0.3_eV_of_the_conduction_band_bottom_percent": {"Sc 3d": 59, "Y 4d": 18, "Te 5p": 5, "the rest": 18}, "shares_of_the_highest_filled_state_percent": {"Te 5p": 98, "the rest": 2}, "shares_of_the_lowest_empty_state_percent": {"Sc 3d": 53, "Y 4d": 20, "Te 5p": 3, "the rest": 24}}, "structure": {"cell": {"a": 7.588, "b": 13.14, "c": 9.167, "beta": 106.03}, "sites": [["Cs", "2a", 0, 0, 0], ["Cs", "4g", 0, 0.3377, 0], ["Y", "2d", 0, 0.5, 0.5], ["Sc", "4h", 0, 0.1671, 0.5], ["Te", "4i", 0.2163, 0, 0.6838], ["Te", "8j", 0.2344, 0.3275, 0.6858]], "relaxed_in": "r²SCAN+rVV10", "starting_structure": "a calculated one from the Alexandria database"}, "ground_state": {"method": "r²SCAN+rVV10", "program": "our DFT code", "energy_above_hull_meV_per_atom": 7, "magnetic_order": "none"}, "notes_on_the_results": {"notes": ["Part of Y 4d lies far down, among the s bands, which pull its lower mark down to −9.1 eV, and can pull its centre too, which comes out at −2.58 eV, so neither is given as a value.", "Part of Sc 3d lies far down, among the s bands, which pull its lower mark down to −6.2 eV, and can pull its centre too, which comes out at −1.91 eV, so neither is given as a value.", "The highest energy at which Cs 5p holds most of the states is −8.61 eV, and the next band begins 4.90 eV above that."]}, "run_times": {"this_property": ["Our DFT code, r²SCAN+rVV10 single point with density of states (12 atoms, 48 k-points, 567-point k-mesh for the density of states): 42 s on 16 vCPUs (Intel Xeon)."]}}